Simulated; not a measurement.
{"formula": "Cs2Al2Si3O10", "space_group": "Fdd2", "property": "surface energy and band edges", "of": {"face": "(0 1 0)", "termination": "AlO, with O at 0.30 Å beneath it as cut"}, "method": {"name": "r²SCAN on a slab, with HSE06 for the band edges that are marked so", "program": "dft", "known_error": "In our tests on ten faces, ionisation energies were on average 0.4 eV off in HSE06 and 0.8 in r²SCAN, and up to 1.1 and 1.7 too low (MgO), and seven faces' affinities 0.3 and 0.4 eV off on average, and up to 0.9 and 1.2; the surface energy is untested."}, "notes": ["The band edges are the crystal's own, and leave out the face's states in the gap.", "The cut breaks 13.6 Cs–O (3.10 to 3.76 Å) and 3.4 Al–O (1.75 Å) bonds per nm², for the two new faces together.", "The slab is bare and stoichiometric. A learned potential (PET-OMat) chose its cut and starting positions, from which r²SCAN relaxed it, with its middle held. A reconstruction may have been missed.", "The remaining notes are on the crystal's structure and ground state.", "The gap in r²SCAN is typically 20 to 30% too narrow, by our tests."], "values": {"surface_energy_J_per_m2": 0.81, "ionisation_energy_eV": 7.2, "electron_affinity_eV": 1.64, "ionisation_energy_hse06_eV": 8.04, "electron_affinity_hse06_eV": 1.45, "gap_at_face_eV": 4.13, "filled_surface_states_above_valence_top_eV": 1.42, "tensile_surface_stress_averaged_over_directions_N_per_m": 0.4, "outer_atoms_move_out_from_slab_middle_A": {"O": -0.17, "Al": -0.74}}, "structure": {"cell": {"a": 17.916, "b": 19.001, "c": 6.565}, "sites": [["Cs", "16b", 0.0447, 0.1932, 0], ["Al", "16b", 0.0442, 0.0892, 0.494], ["Si", "8a", 0, 0, 0.8777], ["Si", "16b", 0.0965, 0.4608, 0.7532], ["O", "16b", 0.0455, 0.0564, 0.7432], ["O", "16b", 0.0471, 0.4132, 0.9041], ["O", "16b", 0.0595, 0.4579, 0.5229], ["O", "16b", 0.0702, 0.1781, 0.4876], ["O", "16b", 0.1027, 0.0414, 0.3305]], "relaxed_in": "r²SCAN", "starting_structure": "a calculated one from the Materials Project", "slab": {"atoms": 102, "thickness_A": 28.5, "surface_cell": {"a": 6.56, "b": 9.54, "gamma": 110.1}}}, "ground_state": {"method": "r²SCAN", "program": "dft", "energy_above_hull_meV_per_atom": 13, "magnetic_order": "none"}, "run_times": {"this_property": ["The learned potential PET-OMat, first guess at the structure, which DFT may not use (34 atoms): 12 s on 4 vCPUs (AMD EPYC).", "The learned potential PET-OMat, screening and relaxations of candidate slabs, 4 runs: from 2.4 min (at most 128 atoms, 1 face) to 18 min (at most 128 atoms, 9 faces) on 16 vCPUs (AMD EPYC), summing to 40 min.", "r²SCAN relaxation in a fixed cell, 5 runs (6 k-points, cell with vacuum): from 35 s (68 atoms, 8 steps) to 3.4 min (68 atoms, 30 steps) on 16 vCPUs (Intel Xeon), summing to 7.4 min.", "r²SCAN single point, 6 runs (cell with vacuum): from 25 s (68 atoms, 4 k-points) to 70 s (102 atoms, 12 k-points) on 16 vCPUs (Intel Xeon), summing to 4.3 min.", "r²SCAN single point, 3 runs (34 atoms): from 32 s (32 k-points) to 64 s (36 k-points) on 4 vCPUs (Intel Xeon), summing to 2.2 min.", "r²SCAN single point with band energies (102 atoms, 12 k-points, bands at 17 k-points, cell with vacuum): 3.7 min on 16 vCPUs (Intel Xeon).", "r²SCAN single point with band energies, 2 runs (34 atoms, bands at 1 k-point): 19 s (12 k-points) and 27 s (24 k-points) on 4 vCPUs (Intel Xeon).", "HSE06 single point with band energies (34 atoms, 12 k-points, bands at 2 k-points): 61 s on 16 vCPUs (Intel Xeon).", "HSE06 single point (68 atoms, 4 k-points, cell with vacuum): 79 s on 16 vCPUs (Intel Xeon).", "Together these used 16 vCPU-hours.", "These runs were for 4 cuts of its faces together."]}}